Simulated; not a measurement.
{"formula": "Fe2(HPO3)3", "space_group": "P6_3/m", "property": "pair of antisites", "of": {"defect": "H and O on each other's sites", "charge": 0}, "method": {"name": "r²SCAN+U (U = 2.5 eV on Fe) supercell, relaxed in a fixed cell", "program": "dft", "known_error": "It wasn't checked against measurement; in our tests larger cells changed it by up to 0.52 eV, and may change it by more where the two atoms aren't neighbours or leave their sites."}, "notes": ["Two nearby atoms of unlike elements, from among H and O, were exchanged in an antiferromagnetic supercell of 102 atoms that repeats every 10.9 Å, and all atoms were relaxed in the fixed cell.", "Only the neutral defect was calculated, though in a crystal with a gap a charged one may cost less.", "An element's sites are numbered in the order in which the structure lists them.", "The remaining notes are on the crystal's structure and ground state.", "In our tests on oxides, the gap in r²SCAN with a U missed measured ones by 0.5 eV on average, and was about as often too wide as too narrow.", "r²SCAN+U can choose the wrong magnetic order, or give one to a crystal that really has none."], "caution": "Some of these results are doubtful; see the notes after them.", "structure": {"cell": {"a": 8.055, "c": 7.4}, "sites": [["Fe", "4f", "1/3", "2/3", 0.0483], ["H", "6h", 0.0244, 0.1824, 0.25], ["P", "6h", 0.3554, 0.0465, 0.25], ["O", "6h", 0.1282, 0.5139, 0.25], ["O", "12i", 0.1632, 0.7308, 0.5779]], "relaxed_in": "r²SCAN+U (U = 2.5 eV on Fe)", "starting_structure": "a measured one from the Crystallography Open Database"}, "values": {"energy_to_exchange_two_nearby_atoms_eV": 1.41}, "ground_state": {"method": "r²SCAN+U", "program": "dft", "energy_above_hull_meV_per_atom": 65, "magnetic_order": "antiferromagnetic"}, "notes_on_the_results": {"notes": ["The cheapest pair is H–O2 (2.33 Å), whose exchange takes 1.41 eV.", "The mean distance to the atoms that were nearest to each site goes from 1.40 to 1.47 Å with O on H's site (1 P) and from 1.52 to 1.45 Å with H on O2's site (1 P).", "The crystal's gap in r²SCAN+U is 3.07 eV, and the swap leaves 2.0 electrons in it, about 0.5 eV above the valence band, and 2.0 empty states in it, about 2.7 eV above the valence band. Further empty levels lie down to about 0.2 eV under the conduction band, and further filled levels lie up to about 0.2 eV above the valence band.", "With a U, electrons can settle in several states. Those beside the swap weren't fully searched, and no start moved an electron between atoms, so a lower state may have been missed.", "A learned potential (PET-OMat) gave DFT its first guesses, and found no other low minimum by pushing the atoms around this pair, leaving aside any in which it goes back. Also relaxed: H–O1 (2.37 Å), 0.19 eV higher. The relaxation kept any symmetry that the pair has, which may be all that stops its atoms from going back."]}, "run_times": {"this_property": ["The learned potential PET-OMat, relaxations of a supercell with an antisite pair (102 atoms, 2 defect positions): 2.8 min on 16 vCPUs (AMD EPYC).", "r²SCAN+U relaxation in a fixed cell, 3 runs (102 atoms, 9 k-points, spin-polarised): from 59 s (5 steps) to 2.1 min (7 steps) on 16 vCPUs, summing to 4.3 min.", "r²SCAN+U single point, 3 runs (spin-polarised): from 8 s (34 atoms, 3×3×3 k-mesh) to 2.9 min (102 atoms, 3×3×3 k-mesh) on 16 vCPUs, summing to 3.3 min.", "Together these used 2.8 vCPU-hours.", "Its runs, timed or not, include those on the perfect crystal."]}}